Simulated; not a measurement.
{"formula": "Rb3UF8", "space_group": "I4/mmm", "property": "Bader charges", "method": {"name": "r²SCAN+U (U = 1 eV on uranium), with Bader's analysis of the density", "program": "our DFT code", "known_error": "In our tests on over 100 crystals, our DFT code's and VASP's mean charges of an element differed by 0.01 e in the median, and by about 0.3 e at most, in perchlorates, where our DFT code's match a calculation with all the electrons."}, "notes": ["A Bader charge is not an oxidation state: in a salt it's usually smaller, and in an alloy it also counts how the atoms share the space.", "Our own script averages the atoms' charges, and gives any maximum of the density on a bond between two like atoms of a non-metal or metalloid to those atoms.", "The values leave out spin–orbit coupling.", "The remaining notes are on the crystal's structure and ground state.", "The ground state's moments on uranium are the spins alone, without the orbital moments that spin–orbit coupling brings. The real moments on uranium, and their order, may be quite different, or they may vanish.", "In our tests on UO₂, CeO₂ and CeF₃, the gap in r²SCAN+U was about 1 to 3 eV too narrow (against the measured gaps in Chen and Kaltsoyannis, J. Phys. Chem. C 126, 11426, 2022; Lukens et al., Chemical Science, 2023; and Itoh et al., Journal of Luminescence, 2009).", "With spin–orbit coupling a gap in r²SCAN+U is usually too narrow, so it needn't be nearer the real one than the gap without.", "r²SCAN+U can choose the wrong magnetic order, or give one to a crystal that really has none."], "caution": "The crystal's structure or ground state is in some doubt; see the notes after the results.", "values": {"mean_charges_e": {"Rb": 0.92, "U": 3.2, "F": -0.74}, "mean_basin_volumes_Å3": {"Rb": 25.4, "U": 14.5, "F": 15.8}}, "structure": {"cell": {"a": 6.163, "c": 12.165}, "sites": [["Rb", "2a", 0, 0, 0], ["Rb", "4d", 0, 0.5, 0.25], ["U", "2b", 0, 0, 0.5], ["F", "16m", 0.2062, 0.2062, 0.3952]], "relaxed_in": "r²SCAN+U (U = 1 eV on uranium)", "starting_structure": "a calculated one from the Alexandria database"}, "ground_state": {"method": "r²SCAN+U", "program": "our DFT code", "energy_above_hull_meV_per_atom": 0, "magnetic_order": "ferromagnetic", "kind_of_order_is_decided_in_this_method": false}, "notes_on_the_results": {"notes": ["The basins leave out 6% of the cell, where the density is under 0.001 electrons per bohr³.", "The remaining notes are on the crystal's structure and ground state.", "The magnetic order is undecided, since the lowest states are too close to rank with confidence."]}, "run_times": {"this_property": ["Our DFT code, r²SCAN+U single point with Bader charges (12 atoms, 6×6×6 k-mesh, spin-polarised): 22 s on 16 vCPUs (Intel Xeon)."]}}